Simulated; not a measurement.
{"material": "amorphous SiO₂/largely crystalline HfO₂ with an oxide layer of Bi, at 3.6×10¹⁴ cations/cm²", "family": "thinner and thicker dipole layers between amorphous silica and largely crystalline hafnia", "design": {"dopant": "Bi", "codopant": null, "share": 50, "cations": 4}, "added_cations_1e14_per_cm2": {"Bi": 3.63}, "method": "Learned potentials made this structure. NEP89 quenched the two films, and PET-MAD relaxed them, and then, with every mass set to 25 u, melted the middle of the stack at 5000 K, held it at 3200 K for 4.5 ps, cooled it to 1400 K in 9 ps and then to 100 K, and relaxed it. r²SCAN at 500 eV (PAW, Γ point, dipole correction) then relaxed it for up to 12 steps, towards 0.12 eV/Å. Atoms tagged 0 stayed where the potentials put them, and those tagged 2 moved as one body. The undoped stacks' and crystalline oxides' values were calculated beforehand in the DFT code, with the same PAW files. A threshold shift is the vacuum step of a blank, which is the same stack with a layer of HfO₂, less this stack's. The blank's layer has as many cations as this one. What HSE06 adds to the blank is taken from a blank with eight. No cell was tested for whether bonds still join the silica to the hafnia.", "check_against_measurements": "At this dose the method failed its check. With La, Al and Y, mean shifts from the blank were 0.165 V off, where predicting no shift gives 0.166, though the three came out in the measured order. From the stack with no layer, which wasn't the check's zero, they were 0.05 V off. The measured values were interpolated or scaled from other doses, and the other elements and quantities are unchecked at this one. No measured shift was compared for Bi.", "limits": "There is no silicon channel, gate metal or fixed charge, and the layer was put at the interface by hand. The potentials have no explicit long-range electrostatics. PET-MAD's energies favour large dipoles more than r²SCAN's do, so it probably exaggerates differences between layers. The slab's free faces can set its gap. The melt's height is fixed by an assumed volume for each oxide, which the added thickness mostly repeats.", "note": "This is one small glass. Its step scatters from glass to glass by 0.6 to 1.2 V, depending on the layer, so only the mean of many is a prediction. A state's shares are as the DFT code divides it among the atoms, and another division would give other shares.", "zero_of_the_shifts": "The blank only adds HfO₂ to HfO₂, which should shift nothing, yet its vacuum step lies 0.21 ± 0.05 V from that of the stack with no layer, for an unknown cause. So the zero of these shifts is unsure by about that much, and those from the blank were mostly more negative than the measured ones.", "threshold_shift_of_all_cells_V": {"mean": -0.483, "standard_error": 0.069, "cells": 128, "mean_from_the_stack_with_no_layer": -0.269}, "r2SCAN": {"vacuum_step_hafnia_less_silica_eV": -0.706, "slab_gap_eV": 3.818, "highest_filled_state_shares": {"O": 0.95, "Si": 0.0, "Hf": 0.05, "Bi": 0.0}, "lowest_empty_state_shares": {"O": 0.41, "Si": 0.02, "Hf": 0.04, "Bi": 0.52}, "threshold_shift_V": -0.544, "largest_force_left_eV_per_angstrom": 0.064, "dopants": {"Bi": {"effective_coordination_number": 2.97, "oxygen_bond_angstrom": 2.121, "share_of_its_oxygens_on_Si": 0.5, "share_of_its_oxygens_on_Hf": 0.67}}, "Si_O_Si_bridges": 43, "oxygens_on_one_Si": 11, "O_O_bonds": 0}, "structure_from_the_learned_potentials": {"cell_angstrom": [10.5, 10.5, 28.0], "elements": "O O Si O O O O O O Si Si Si Si O O Si O Si O O O Si Si O O Si O O Si O O O O Si O Si Si O O Si O O O O O O O O Si O O O Si O O O O Si Si Si Si O Si Si O O O O O Si O O Hf O O Hf O Hf Hf O O O Hf Hf O O Hf O Hf O Hf O O O Hf O Hf O O O O O Hf O O O O O O O O O O O O O O O O Hf O O Hf Hf O O O Hf O O Hf Hf O O O Hf O O Hf Hf O Hf Hf Hf Bi O O O O Bi O Bi O Bi", "tags": "1100100101001000111011101110101010011110011010010110010101100001001110102121212121212111222222121111122122221112111121111112112222112222122121221111111111", "positions_angstrom": [[2.289, 2.242, 12.918], [4.418, 8.436, 9.965], [0.344, 5.976, 6.254], [9.718, 9.804, 5.443], [2.964, 1.997, 8.617], [4.152, 6.838, 7.941], [7.251, 0.693, 5.327], [8.964, 5.804, 11.906], [0.529, 8.757, 7.562], [6.077, 0.844, 10.878], [0.458, 9.596, 8.934], [3.5, 6.407, 6.514], [5.409, 6.236, 12.355], [6.832, 5.11, 6.804], [0.654, 3.058, 7.986], [5.507, 4.121, 6.673], [6.884, 10.423, 9.796], [9.454, 9.999, 11.491], [8.019, 5.556, 9.246], [6.113, 8.684, 7.947], [1.151, 2.409, 10.519], [4.221, 2.856, 9.26], [7.927, 5.123, 10.834], [4.323, 5.068, 6.057], [9.313, 1.094, 11.509], [1.471, 8.63, 11.528], [3.084, 2.623, 15.407], [5.189, 3.599, 8.181], [1.374, 2.009, 8.967], [5.562, 2.706, 5.801], [6.427, 5.594, 11.28], [8.28, 10.356, 7.53], [8.208, 3.528, 10.891], [6.818, 10.139, 8.214], [4.544, 0.043, 5.411], [1.112, 2.952, 12.053], [3.522, 1.963, 13.993], [5.103, 10.337, 11.716], [9.644, 9.458, 9.93], [5.759, 1.071, 5.964], [3.595, 9.379, 7.561], [5.546, 7.941, 12.358], [5.143, 1.858, 10.094], [9.48, 6.137, 7.184], [3.62, 0.357, 14.232], [8.721, 3.647, 7.534], [3.735, 7.748, 5.552], [1.605, 8.909, 9.91], [0.486, 8.895, 5.927], [10.116, 3.001, 12.699], [8.355, 9.208, 12.37], [1.92, 6.02, 6.732], [4.563, 8.34, 8.365], [7.015, 1.496, 11.964], [1.916, 9.595, 5.483], [3.592, 3.911, 10.273], [0.292, 7.362, 5.358], [4.475, 8.881, 11.516], [6.436, 2.745, 14.33], [8.717, 0.44, 6.059], [3.476, 9.358, 5.933], [0.119, 4.393, 5.776], [10.071, 3.192, 6.77], [8.473, 2.428, 12.096], [9.642, 1.796, 6.057], [0.574, 0.648, 8.558], [2.975, 8.889, 12.128], [0.45, 9.703, 12.168], [4.975, 2.595, 13.563], [8.234, 5.179, 7.671], [6.384, 3.836, 15.546], [5.866, 0.78, 7.56], [6.657, 5.892, 21.146], [3.874, 6.154, 11.898], [4.908, 7.006, 20.855], [10.208, 6.663, 16.499], [6.656, 4.519, 22.618], [4.986, 4.643, 18.572], [1.41, 3.229, 22.246], [3.412, 3.333, 18.401], [3.159, 4.52, 22.617], [6.7, 0.547, 19.046], [8.409, 8.479, 22.242], [3.084, 7.097, 17.176], [1.411, 9.734, 20.66], [4.916, 0.87, 17.166], [8.224, 4.546, 18.419], [2.999, 0.532, 19.008], [3.157, 5.892, 21.144], [3.158, 9.769, 22.618], [10.158, 0.646, 21.142], [10.158, 4.522, 22.619], [3.158, 2.079, 22.673], [6.658, 7.329, 22.671], [1.443, 9.685, 18.45], [1.41, 4.483, 20.662], [6.47, 5.907, 15.636], [10.151, 5.234, 18.84], [3.608, 8.148, 15.57], [10.285, 4.747, 15.037], [3.373, 8.544, 18.504], [8.406, 4.484, 20.663], [8.409, 3.228, 22.246], [6.428, 8.62, 18.138], [10.158, 2.081, 22.67], [3.157, 7.328, 22.669], [4.908, 1.757, 20.856], [10.158, 7.332, 22.67], [6.457, 3.299, 18.325], [8.241, 0.152, 16.929], [1.25, 8.132, 17.097], [8.407, 9.733, 20.658], [10.393, 7.222, 14.605], [10.199, 0.011, 18.992], [1.562, 5.677, 16.927], [7.23, 7.648, 14.982], [8.408, 7.008, 20.855], [8.693, 2.935, 17.206], [4.879, 5.91, 16.921], [6.955, 1.629, 17.128], [3.162, 5.782, 19.008], [1.087, 2.852, 17.379], [10.439, 5.789, 13.192], [6.658, 0.643, 21.146], [1.397, 4.592, 12.085], [5.662, 5.732, 13.831], [10.158, 9.772, 22.612], [1.409, 8.479, 22.242], [4.908, 9.73, 20.661], [1.41, 1.76, 20.855], [8.308, 9.441, 18.447], [3.051, 1.766, 17.192], [4.909, 4.481, 20.66], [6.659, 2.079, 22.672], [6.659, 9.77, 22.617], [4.909, 8.476, 22.244], [1.056, 7.129, 11.946], [8.408, 1.76, 20.854], [3.158, 0.643, 21.146], [1.552, 4.441, 18.504], [1.408, 7.009, 20.854], [5.001, 9.832, 18.56], [10.157, 5.894, 21.146], [4.909, 3.228, 22.244], [10.196, 2.753, 15.695], [6.763, 1.353, 15.115], [7.81, 3.115, 13.5], [6.672, 5.719, 19.08], [9.318, 7.926, 17.774], [6.88, 9.343, 13.894], [1.844, 0.181, 16.685], [2.165, 9.454, 14.849], [8.254, 5.667, 16.736], [2.492, 5.627, 10.51]]}, "structure_after_r2SCAN": {"cell_angstrom": [10.5, 10.5, 28.0], "elements": "O O Si O O O O O O Si Si Si Si O O Si O Si O O O Si Si O O Si O O Si O O O O Si O Si Si O O Si O O O O O O O O Si O O O Si O O O O Si Si Si Si O Si Si O O O O O Si O O Hf O O Hf O Hf Hf O O O Hf Hf O O Hf O Hf O Hf O O O Hf O Hf O O O O O Hf O O O O O O O O O O O O O O O O Hf O O Hf Hf O O O Hf O O Hf Hf O O O Hf O O Hf Hf O Hf Hf Hf Bi O O O O Bi O Bi O Bi", "tags": "1100100101001000111011101110101010011110011010010110010101100001001110102121212121212111222222121111122122221112111121111112112222112222122121221111111111", "positions_angstrom": [[2.261, 2.301, 12.801], [4.408, 8.434, 9.954], [0.344, 5.976, 6.254], [9.718, 9.804, 5.443], [2.979, 1.98, 8.549], [4.152, 6.838, 7.941], [7.251, 0.693, 5.327], [8.906, 5.838, 11.825], [0.529, 8.757, 7.562], [6.077, 0.848, 10.853], [0.458, 9.596, 8.934], [3.5, 6.407, 6.514], [5.405, 6.216, 12.237], [6.832, 5.11, 6.804], [0.654, 3.058, 7.986], [5.507, 4.121, 6.673], [6.893, 10.423, 9.787], [9.476, 10.035, 11.46], [8.033, 5.63, 9.202], [6.113, 8.684, 7.947], [1.159, 2.406, 10.446], [4.21, 2.842, 9.234], [7.896, 5.14, 10.755], [4.323, 5.068, 6.057], [9.335, 1.128, 11.438], [1.491, 8.657, 11.465], [3.145, 2.801, 15.192], [5.189, 3.599, 8.181], [1.396, 1.995, 8.917], [5.562, 2.706, 5.801], [6.371, 5.582, 11.113], [8.28, 10.356, 7.53], [8.216, 3.55, 10.734], [6.818, 10.139, 8.214], [4.544, 0.043, 5.411], [1.109, 3.015, 11.932], [3.542, 2.072, 13.808], [5.147, 10.319, 11.711], [9.653, 9.44, 9.919], [5.759, 1.071, 5.964], [3.595, 9.379, 7.561], [5.558, 7.903, 12.299], [5.101, 1.827, 10.078], [9.48, 6.137, 7.184], [3.646, 0.478, 14.087], [8.721, 3.647, 7.534], [3.735, 7.748, 5.552], [1.652, 8.959, 9.864], [0.486, 8.895, 5.927], [10.11, 3.082, 12.558], [8.389, 9.271, 12.359], [1.92, 6.02, 6.732], [4.563, 8.34, 8.365], [7.038, 1.54, 11.887], [1.916, 9.595, 5.483], [3.554, 3.908, 10.215], [0.292, 7.362, 5.358], [4.502, 8.868, 11.504], [6.429, 2.783, 14.08], [8.717, 0.44, 6.059], [3.476, 9.358, 5.933], [0.119, 4.393, 5.776], [10.071, 3.192, 6.77], [8.492, 2.486, 11.966], [9.642, 1.796, 6.057], [0.574, 0.648, 8.558], [2.988, 8.905, 12.096], [0.487, 9.742, 12.114], [4.97, 2.697, 13.31], [8.234, 5.179, 7.671], [6.395, 3.719, 15.436], [5.866, 0.78, 7.56], [6.763, 5.994, 20.808], [3.852, 6.149, 11.838], [5.014, 7.107, 20.517], [10.3, 6.699, 16.304], [6.762, 4.621, 22.28], [5.091, 4.705, 18.26], [1.515, 3.33, 21.908], [3.508, 3.412, 18.107], [3.265, 4.621, 22.279], [6.811, 0.654, 18.697], [8.514, 8.58, 21.904], [3.199, 7.172, 16.86], [1.516, 9.836, 20.322], [4.991, 0.948, 16.851], [8.325, 4.581, 18.143], [3.09, 0.614, 18.692], [3.263, 5.994, 20.806], [3.263, 9.871, 22.28], [10.264, 0.747, 20.804], [10.264, 4.624, 22.281], [3.264, 2.18, 22.335], [6.764, 7.43, 22.333], [1.524, 9.761, 18.146], [1.515, 4.585, 20.325], [6.583, 5.892, 15.421], [10.265, 5.355, 18.469], [3.68, 8.235, 15.252], [10.391, 4.74, 14.845], [3.482, 8.641, 18.168], [8.512, 4.585, 20.326], [8.514, 3.33, 21.908], [6.53, 8.709, 17.837], [10.264, 2.182, 22.332], [3.263, 7.43, 22.331], [5.014, 1.859, 20.518], [10.264, 7.433, 22.332], [6.565, 3.362, 18.081], [8.273, 0.218, 16.521], [1.346, 8.192, 16.821], [8.512, 9.835, 20.32], [10.405, 7.252, 14.407], [10.287, 0.118, 18.652], [1.708, 5.741, 16.601], [7.21, 7.652, 14.834], [8.513, 7.11, 20.517], [8.797, 2.953, 16.956], [4.964, 5.975, 16.623], [7.002, 1.745, 16.782], [3.278, 5.876, 18.688], [1.164, 2.9, 17.16], [10.437, 5.803, 13.048], [6.763, 0.744, 20.808], [1.398, 4.645, 11.925], [5.75, 5.609, 13.654], [10.263, 9.873, 22.274], [1.515, 8.58, 21.904], [5.013, 9.832, 20.323], [1.515, 1.862, 20.518], [8.394, 9.569, 18.1], [3.142, 1.836, 16.922], [5.015, 4.583, 20.323], [6.765, 2.18, 22.334], [6.764, 9.871, 22.279], [5.014, 8.578, 21.907], [1.058, 7.148, 11.795], [8.514, 1.861, 20.517], [3.263, 0.745, 20.809], [1.676, 4.533, 18.182], [1.513, 7.11, 20.516], [5.104, 9.911, 18.238], [10.263, 5.996, 20.809], [5.015, 3.329, 21.906], [10.312, 2.743, 15.487], [6.76, 1.346, 14.77], [7.809, 3.246, 13.32], [6.779, 5.794, 18.738], [9.395, 8.034, 17.471], [6.906, 9.429, 13.86], [1.87, 0.296, 16.409], [2.193, 9.533, 14.617], [8.37, 5.671, 16.453], [2.515, 5.673, 10.388]]}, "run_times": ["melt and quench of 2 cells with the learned potential PET-MAD, 64 runs (154 atoms): 1,754 to 5,091 s each on 4 vCPUs (AMD EPYC, Intel Xeon).", "r²SCAN relaxation, 128 runs (154 atoms): 95 to 1,143 s each on 16 vCPUs (AMD EPYC, Intel Xeon).", "HSE06 single point, 4 runs (154 atoms): 344 to 1,081 s each on 16 vCPUs (AMD EPYC, Intel Xeon)."]}